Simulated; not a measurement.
{"material": "amorphous W₆₄Ta₂₄Cu₁₂", "family": "amorphous metals", "design": {"base": "W", "second": "Cu", "second_percent": 12, "third": "Ta", "third_percent": 24, "fourth": null, "fourth_percent": 0}, "nominal_atomic_percent": {"Cu": 12.0, "Ta": 24.0, "W": 64.0}, "method": "One cell of this glass, which learned potentials quenched from the melt and DFT then relaxed. One cell's values scatter about the glass's. So fast a quench leaves more disorder than a real glass has, and the composition may really crystallise or unmix. VASP then calculated the cells in r²SCAN at one k-point, without spin. A cell counts as relaxed if no force is over 0.15 eV/Å. For the moduli, our DFT code relaxed the atoms of this cell further, to a tolerance of 0.01 eV/Å, in r²SCAN at one k-point, at VASP's volume and with spin treated as in VASP. No atom moved by more than 0.03 Å. Our DFT code then relaxed the atoms again under each of six strains, at ±1%. A cell gives no moduli if an atom then moves by over 0.15 Å. One k-point is coarse for a metal, so a finer mesh could move the moduli either way. The moduli are Voigt's averages, an upper bound. Neighbours are counted within the mean of their solid-angle shells, and their means are over the atoms. The mean bond length averages each kind of bond's median. The formation energy is from the elements' crystals and molecules, whose runs had their own cutoff and k-meshes, with no correction.", "check_against_measurements": {"summary": "Against measurements on amorphous metals, this method's mean error, and its root-mean-square error in a change, were: density 3% high and 9% (31 cases); Young's modulus 9% low and 17% (58 cases, and 2 with no value). Over amorphous materials of all sorts, they were 1% high and 2% for 50 bond lengths, and 1% high and 13% for 53 coordination numbers. No formation energy or thermal conductivity was compared. Magnetisations were compared almost only for alloys rich in Fe, Co and Ni. The spins start parallel, so a dilute alloy can keep a moment here and really be no ferromagnet, as Co₄₅Y₅₅ did, with 0.12 T. Moduli for which DFT relaxed the atoms under strain, as here, weren't compared with measurements. In those that were, a learned potential proposed how the atoms shift, which relaxes them less fully, and so gives stiffer values. So this record's method is probably further below measured moduli, on average, than that comparison shows.", "properties": {"density": {"bar": "missed, with an error in a change of 9%, against a bar of 5.5% and 80% for predicting no change", "least_change_taken_as_resolved": "10%"}, "Young's modulus": {"bar": "unchecked", "least_change_taken_as_resolved": "22%"}}}, "atoms_in_the_cell": {"Cu": 12, "Ta": 24, "W": 64}, "density_g_per_cm3": 17.036, "youngs_modulus_gpa": 143.08, "mean_coordination": 12.64, "mean_bond_length_angstrom": 2.874, "formation_energy_ev_per_atom": 0.348, "bulk_modulus_gpa": 233.875, "shear_modulus_gpa": 51.172, "failures": [], "structure_from_the_learned_potential": {"cubic_cell_side_angstrom": 11.798, "positions_angstrom": {"Cu": [[9.531, 4.619, 7.941], [3.038, 0.417, 1.102], [10.11, 3.822, 5.637], [1.759, 10.537, 5.722], [7.027, 5.867, 3.4], [9.022, 6.747, 7.06], [5.419, 0.595, 3.279], [7.646, 0.841, 4.537], [9.994, 1.761, 7.007], [5.525, 10.895, 11.216], [1.459, 0.225, 10.716], [6.389, 6.933, 7.61]], "Ta": [[8.108, 3.542, 4.038], [11.492, 5.58, 0.455], [3.793, 1.154, 10.556], [10.934, 3.646, 2.682], [6.303, 10.175, 4.381], [11.706, 4.21, 9.623], [1.817, 7.692, 1.047], [7.662, 2.691, 7.062], [1.942, 5.422, 7.881], [6.793, 6.046, 0.073], [2.232, 5.287, 11.066], [2.23, 0.677, 7.997], [7.996, 7.398, 9.42], [4.649, 6.08, 9.693], [0.357, 6.341, 3.609], [10.338, 1.42, 4.469], [0.998, 10.65, 1.323], [8.88, 5.131, 1.686], [2.177, 7.823, 9.628], [11.071, 7.028, 9.208], [4.122, 0.144, 5.87], [1.949, 4.637, 2.227], [5.685, 2.525, 5.173], [8.167, 0.216, 11.497]], "W": [[6.643, 1.347, 9.67], [2.878, 9.809, 7.81], [2.584, 6.157, 5.368], [7.132, 8.948, 11.736], [2.79, 11.343, 3.521], [9.564, 6.112, 4.402], [11.444, 5.924, 6.521], [6.06, 3.668, 2.021], [3.73, 9.101, 5.019], [4.094, 9.836, 1.815], [10.624, 0.82, 1.79], [2.964, 10.07, 10.91], [9.169, 2.509, 9.467], [7.862, 8.119, 5.191], [3.395, 7.065, 3.027], [5.161, 8.708, 9.436], [3.514, 2.298, 3.518], [10.561, 8.568, 4.982], [7.256, 10.297, 9.163], [3.836, 7.439, 7.373], [1.141, 1.682, 2.655], [1.019, 8.128, 6.623], [7.275, 5.18, 5.961], [3.088, 3.067, 6.271], [5.42, 7.066, 5.183], [0.855, 2.588, 0.125], [5.776, 7.938, 2.602], [9.549, 9.542, 10.17], [1.477, 1.201, 5.255], [4.881, 4.79, 7.111], [10.999, 8.262, 2.241], [0.293, 10.142, 8.978], [7.528, 3.211, 11.61], [6.87, 10.737, 1.847], [2.583, 3.201, 9.295], [4.556, 4.749, 4.051], [6.692, 0.21, 6.915], [9.408, 7.433, 0.049], [5.773, 9.485, 6.888], [4.372, 5.512, 1.064], [8.353, 8.052, 2.564], [4.882, 2.201, 8.002], [9.05, 10.593, 3.461], [9.288, 11.765, 8.643], [0.05, 8.818, 11.289], [6.944, 4.514, 9.032], [4.325, 7.917, 0.037], [4.74, 11.311, 8.75], [0.394, 2.925, 7.087], [8.204, 1.736, 2.151], [11.673, 10.983, 3.934], [11.662, 1.48, 9.157], [11.508, 11.479, 6.789], [9.992, 9.02, 7.597], [1.493, 8.884, 3.672], [9.701, 10.125, 1.015], [3.342, 2.944, 0.819], [8.97, 10.919, 6.05], [10.842, 0.013, 11.079], [5.676, 1.335, 0.777], [9.208, 5.11, 10.503], [5.081, 3.661, 10.734], [10.102, 2.864, 0.089], [1.035, 3.861, 4.726]]}}, "structure_relaxed_by_dft": {"cubic_cell_side_angstrom": 11.803, "positions_angstrom": {"Cu": [[9.609, 4.505, 7.854], [3.206, 0.389, 1.22], [10.112, 3.826, 5.566], [1.685, 10.498, 5.803], [6.94, 5.917, 3.341], [8.935, 6.666, 7.22], [5.208, 0.407, 3.218], [7.603, 0.852, 4.472], [9.966, 1.833, 6.98], [5.478, 10.916, 11.331], [1.433, 0.02, 10.641], [6.404, 6.958, 7.616]], "Ta": [[8.037, 3.578, 4.021], [11.534, 5.599, 0.477], [3.692, 1.168, 10.603], [10.908, 3.67, 2.679], [6.351, 10.178, 4.438], [11.74, 4.226, 9.688], [1.816, 7.65, 1.067], [7.602, 2.632, 7.054], [1.922, 5.423, 7.868], [6.809, 6.011, 11.798], [2.252, 5.294, 11.059], [2.194, 0.723, 7.97], [7.976, 7.454, 9.477], [4.653, 6.041, 9.656], [0.366, 6.305, 3.609], [10.296, 1.441, 4.423], [1.068, 10.625, 1.329], [8.886, 5.159, 1.669], [2.162, 7.823, 9.665], [11.085, 7.022, 9.18], [4.083, 0.12, 5.924], [1.948, 4.601, 2.211], [5.612, 2.451, 5.152], [8.15, 0.231, 11.493]], "W": [[6.611, 1.357, 9.678], [2.901, 9.816, 7.869], [2.596, 6.125, 5.363], [7.188, 8.993, 11.759], [2.67, 11.351, 3.603], [9.557, 6.131, 4.403], [11.42, 5.977, 6.503], [6.075, 3.713, 1.982], [3.743, 9.101, 5.016], [3.879, 9.737, 1.957], [10.64, 0.784, 1.73], [3.017, 9.973, 11.083], [9.172, 2.545, 9.466], [7.986, 8.107, 5.196], [3.449, 7.023, 3.074], [5.115, 8.714, 9.496], [3.49, 2.25, 3.534], [10.626, 8.587, 4.992], [7.225, 10.337, 9.24], [3.828, 7.443, 7.371], [1.111, 1.676, 2.615], [1.03, 8.096, 6.666], [7.281, 5.202, 5.916], [3.048, 3.077, 6.223], [5.441, 7.103, 5.195], [0.856, 2.58, 0.101], [5.832, 8.13, 2.562], [9.578, 9.565, 10.131], [1.445, 1.187, 5.249], [4.884, 4.848, 7.008], [11.037, 8.228, 2.217], [0.305, 10.075, 8.855], [7.564, 3.237, 11.574], [6.993, 10.804, 1.9], [2.577, 3.22, 9.261], [4.595, 4.717, 4.019], [6.693, 0.142, 6.939], [9.473, 7.432, 0.044], [5.731, 9.491, 6.968], [4.367, 5.459, 1.059], [8.404, 8.06, 2.591], [4.865, 2.291, 8.024], [9.079, 10.617, 3.452], [9.269, 11.793, 8.625], [0.09, 8.84, 11.272], [6.955, 4.531, 8.999], [4.422, 7.911, 0.087], [4.736, 11.392, 8.796], [0.39, 2.991, 7.123], [8.314, 1.872, 2.142], [11.664, 10.976, 3.885], [11.647, 1.468, 9.107], [11.458, 11.561, 6.801], [9.987, 9.023, 7.544], [1.492, 8.858, 3.698], [9.723, 10.095, 0.995], [3.34, 2.941, 0.802], [9.032, 10.968, 6.023], [10.823, 0.015, 11.008], [5.732, 1.382, 0.801], [9.231, 5.144, 10.471], [5.101, 3.645, 10.753], [10.132, 2.876, 0.06], [0.971, 3.785, 4.685]]}}, "run_times": ["tight r²SCAN relaxation in our DFT code, 5 runs (100 atoms): 37 to 102 s each on 16 vCPUs (AMD EPYC, Intel Xeon).", "r²SCAN relaxations in our DFT code at a strain of each sign, 25 runs (100 atoms): 84 to 249 s each on 16 vCPUs (AMD EPYC, Intel Xeon)."]}